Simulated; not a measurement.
{"reaction": "[Zr(OH)₄(H₂O)₂] + Cl⁻ + H⁺ ⇌ [ZrCl(OH)₃(H₂O)₂] + H₂O", "what": "Exchange of hydroxide, oxide or water for Cl⁻, and a proton, to give Zr(IV) with 1 × chloride, at a net charge of 0", "ligand": {"name": "chloride", "as_a_neutral_molecule": "HCl", "SMILES_without_its_movable_protons,_and_with_its_donors_numbered": "[Cl-:1]"}, "about": "An equilibrium in water at 25 °C and infinite dilution, of the sort that decides what wet etches, cleans and polishes dissolve and keep in solution. A complex here has one central atom, and is given in its lowest form found, with whatever number of bound waters that has. Ions and ligands are crossed to fill series, so many of these species would really precipitate, polymerise or react further, or form too slowly to be seen, and none of that is considered.", "series": ["Exchange of hydroxide, oxide or water for Cl⁻, and a proton, to give M(IV) with 1 × chloride, at a net charge of 0", "Exchange of hydroxide, oxide or water for L, with a charge of −1, and a proton, to give Zr(IV) with 1 × L, at a net charge of 0", "Exchange of hydroxide, oxide or water for Cl⁻, and a proton, to give Zr(IV) with n × chloride, at a net charge of 0", "Exchange of hydroxide, oxide or water for Cl⁻, and a proton, to give Zr(IV) with 1 × chloride, at a net charge of q"], "method": {"solvent": "There are two models of the water, both inside a continuum. The fuller one gives each solute 12 explicit outer waters, beyond any that are bound to its centre. The other has no outer waters. The continuum has no hydrogen bonds, and hydrates small or highly charged ions too weakly, so without outer waters a reaction that neutralises charge is often too favourable by many powers of ten.", "structures": "The learned potential OrbMol-v2, with a cheap continuum and corrections from DFT, searched the number of bound waters, the donors, the protons' places, the shape and the conformation. The lowest forms were then relaxed in B3LYP-D4 by PySCF, in C-PCM water with SMD's radii, with def2-SVP on H to F, def2-TZVP on heavier atoms (less the main groups' f functions), and diffuse functions on N, chalcogens and halogens. They were ranked by their free energy in ωB97M-V, the main method, less 8 kJ/mol for each bound water, which is our estimate of its gain from outer waters. The lowest was given outer waters, as were any close second and any likely form with one or two more bound waters, which may last only among outer ones. The lowest of those was then taken, by that method and the potential's vibrations, or by DFT's own where those were in doubt. It's used in every method. The model with no outer waters uses the form from which that cluster was begun, which needn't be its own lowest. Except under its clusters, a species is described below as it is with no outer waters.", "outer_waters": "The learned potential searched about 250 arrangements of the outer waters on that form, and B3LYP-D4 relaxed the whole of the likeliest cluster in which the solute keeps its protons and ligands. Its vibrations are from one-sided differences of DFT's forces, less the potential's estimate of their anharmonic error. A solute X has the chemical potential of X(H₂O)₁₂, less that of (H₂O)₁₂ at a twelfth of the liquid's concentration. One minimum so stands for the liquid's many arrangements. Bound waters may come off as it relaxes, which leaves more than 12 outer ones, and those further ones are subtracted at water's own chemical potential. The solute's conformation isn't searched again among the waters, so it may keep an inner hydrogen bond that they would really open. A free ligand, or an ion with only water's ligands, usually has the mean of two or three independent searches. Any CCSD(T) value with outer waters is ωB97M-V's, plus what CCSD(T) changes in the reaction without them, in which each proton is for this counted as H₃O⁺ less H₂O. There is none if a species has another form among the waters.", "free_energies": "All methods share the terms for nuclear motion: a rigid rotor with B3LYP-D4's unscaled harmonic vibrations, from differences of its forces, with Grimme's free-rotor entropy for modes under about 100 cm⁻¹. Small imaginary wavenumbers, which waters' nearly free turns often give, count as real. The terms include the spin's multiplicity and the symmetry number, which for a complex and its clusters is that of its donors on the nearest ideal polyhedron, halved if it's chiral and its ligand isn't. A linear complex has the whole molecule's, if that is larger. Other forms, conformers and orbital degeneracy aren't counted. Solutes are at 1 mol/L, and water is the pure liquid.", "stand_ins": "So it searched again, with a closed-shell element standing in for the centre, for the outer waters of [Zr(OH)₄(H₂O)₂], and for the outer waters of [ZrCl(OH)₃(H₂O)₂]. DFT relaxed both results with the real element, and the second was taken if it was clearly lower or a new form.", "energies": "Final energies are single points by PySCF, in the def2-TZVPD basis with density fitting, in SMD's continuum of water at 25 °C, with SMD18's radii for Br and I and at least 2 Å for each metal. Elements past Kr have def2's scalar-relativistic core potentials, and there is no other relativity, no spin–orbit coupling and no counterpoise correction. The second continuum is C-PCM, with 1.2 times the van der Waals radii (1.32 Å for H, and at least 2.4 Å for metals) and no surface tensions. The values in a vacuum are on the same structures. There most ions with two or more negative charges don't bind their last electrons, which only the basis holds in. CCSD(T) is a composite estimate of its basis limit in a vacuum, with ωB97M-V's solvation energy added: Hartree–Fock in quadruple zeta, MP2's correlation extrapolated from triple and quadruple zeta (both by PySCF), and Psi4's DLPNO-CCSD(T) less its local MP2 in triple zeta, with its normal cut-offs, but for a tight one on pairs and looser ones on triples. The bases are jun-cc-pV(n+d)Z for H, B to F and Al to Cl, cc-pwCVnZ for the d block, and aug-cc-pwCVnZ less its highest diffuse shell for the heavier p block, with core potentials from Cu on. The d block's outer cores and the heavier p block's d shells are correlated, and other cores are frozen. On 14 small reactions of ours, the local approximation was 0.014 eV (0.6% of their mean size) from canonical CCSD(T) on average, and at most 0.04 eV (3%), and bound every complex a little too weakly. ", "water": "With outer waters, a water molecule's chemical potential is the step from (H₂O)₁₂ to (H₂O)₁₃, by the means of about 16 searches of each. Without them, it's that of one molecule in the continuum, at 55.34 mol/L.", "protons": "With outer waters, the proton's chemical potential is calculated, as the step from (H₂O)₁₂ to H⁺(H₂O)₁₂. Without them it isn't calculated: its hydration free energy is −1112.5 kJ/mol, which Tissandier and colleagues derived from measurements (as given by Kelly, Cramer and Truhlar, J. Phys. Chem. B 111, 408).", "properties": "Charges, spins and Wiberg's bond orders are of ωB97M-V's orbitals in SMD, in intrinsic atomic orbitals that are built on the free atoms' Hartree–Fock orbitals. The frontier levels are that calculation's too, where the lowest empty one is often a diffuse state, and the dipole is about the centre of mass.", "tests": "Of 464 species that were searched again with twice the starts, 13 came out over 14 kJ/mol lower with outer waters, which is 2.5 powers of ten in a constant, and 13 as much higher. The largest fall was 25 kJ/mol. Of 925 searches of outer waters on ions that had several, 1 ended over 25 kJ/mol above their middle one, or the lower of two. Such a stray is left out, but wouldn't be noticed in a complex with a ligand, which nearly always has only one. In 189 reactions with no outer waters, ωB97M-V/def2-QZVPPD was 2.9 kJ/mol from the main method on average (4.2% of their free energies' mean size). In 189 reactions with no outer waters, ωB97M-V by Psi4 was 0.9 kJ/mol from the main method on average (1.3% of their free energies' mean size).", "runs": "The runs below include those on rival forms, whose warnings needn't apply to the forms that are used."}, "results": [{"model": "with 12 outer waters", "equation": "[Zr(OH)₄(H₂O)₂] + Cl⁻ + H⁺ ⇌ [ZrCl(OH)₃(H₂O)₂] + H₂O", "known_error": "We found too few measured constants of this sort to check it. As a rough guide, this is the check of our binding constants. Against 553 binding constants that were measured, or follow from measured constants, ωB97M-V's values with 12 outer waters were 2.5 powers of ten off on average (50% of their mean size), with a mean error of +1.8.", "scatter": "Independent searches of one solute's outer waters scatter by about 6 kJ/mol, which here is a standard deviation of about 1.3 in the value.", "log₁₀ K of exchange": {"ωB97M-V": 2.4, "PBE0-D3(BJ)": 1.6, "r²SCAN-D4": -0.1, "CCSD(T)": 4.1}, "agreement": "The 4 methods differ in sign, and span 4.2, or 175% of ωB97M-V's value. They share the structures and the model of the water, whose errors aren't in that spread."}, {"model": "with no outer waters", "equation": "[Zr(OH)₄(H₂O)₂] + Cl⁻ + H⁺ ⇌ [ZrCl(OH)₃(H₂O)₂] + H₂O", "known_error": "We found too few measured constants of this sort to check it. As a rough guide, this is the check of our binding constants. Against 553 binding constants that were measured, or follow from measured constants, ωB97M-V's values with no outer waters were 9.3 powers of ten off on average (185% of their mean size), with a mean error of +9.3.", "log₁₀ K of exchange": {"ωB97M-V": 9.5, "PBE0-D3(BJ)": 12.9, "r²SCAN-D4": 11.6, "LC-ωPBE-D3(BJ)": 13.0, "CCSD(T)": 12.9}, "agreement": "The 5 methods agree in sign, and span 3.5, or 37% of ωB97M-V's value. They share the structures and the model of the water, whose errors aren't in that spread.", "in_another_continuum": {"ωB97M-V in C-PCM": 6.5}}], "free_energy's_parts_kJ_per_mol": {"ωB97M-V energy in a vacuum": -1454.9, "ωB97M-V SMD solvation": 243.6, "the protons' cited hydration": 1112.5, "B3LYP-D4 nuclear motion, with spin and symmetry": 44.4, "total with no outer waters": -54.4, "ωB97M-V change to the model with outer waters": 40.6, "total with 12 outer waters": -13.8}, "species": [{"species": "[Zr(OH)₄(H₂O)₂]", "spin": "singlet", "coordination_number": 6, "shape": "distorted octahedral", "opposite_each_other": ["H₂O and OH", "H₂O and OH", "OH and OH"], "bonds_to_the_centre": [{"donor": "OH", "B3LYP-D4_lengths_Å": [2.015, 2.015, 2.033, 2.061], "ωB97M-V_bond_orders": [0.83, 0.83, 0.79, 0.7]}, {"donor": "H₂O", "B3LYP-D4_lengths_Å": [2.362, 2.386], "ωB97M-V_bond_orders": [0.27, 0.25]}], "ωB97M-V_charges_e": {"Zr": 1.71, "H₂O, on average": 0.15, "OH, on average": -0.51}, "most_positive_proton": {"on": "O", "ωB97M-V_charge_e": 0.434, "B3LYP-D4_bond_length_Å": 0.97}, "ωB97M-V_levels_eV": {"highest filled": -10.62, "lowest empty": 0.563}, "ωB97M-V_dipole_D": 12.21, "ωB97M-V_SMD_solvation_energy_kJ_per_mol": -176.8, "CCSD_T1_diagnostic": 0.0161, "B3LYP-D4_zero_point_energy_kJ_per_mol": 250.1, "symmetry_number": 2, "searched": {"relaxations by the learned potential": 264, "constitutions ranked by DFT": 14, "forms that DFT began to relax": 6}, "other_forms": [{"form": "[Zr(OH)₄(H₂O)]", "spin": "singlet", "shape": "trigonal bipyramidal", "donors": {"OH": 4, "H₂O": 1}, "free_energy_above_it_with_no_outer_waters_kJ_per_mol": {"ωB97M-V": 7.4, "PBE0-D3(BJ)": 0.7, "r²SCAN-D4": 7.3, "LC-ωPBE-D3(BJ)": 3.1}}, {"form": "[Zr(OH)₄(H₂O)₃]", "spin": "singlet", "shape": "capped octahedral", "donors": {"H₂O": 3, "OH": 4}, "free_energy_above_it_with_no_outer_waters_kJ_per_mol": {"ωB97M-V": 27.1, "PBE0-D3(BJ)": 32.0, "r²SCAN-D4": 24.3, "LC-ωPBE-D3(BJ)": 34.2}}], "its_clusters_with_outer_waters": [{"hydrogen_bonds_given_to_the_outer_waters": 7, "hydrogen_bonds_taken_from_them": 5, "ωB97M-V_charge_on_them_e": 0.01, "B3LYP-D4_bonds_to_the_centre_Å": {"OH": [2.018, 2.043, 2.054, 2.1], "H₂O": [2.294, 2.315]}, "ωB97M-V_chemical_potential_less_that_with_no_outer_waters_kJ_per_mol": -18.4}, {"hydrogen_bonds_given_to_the_outer_waters": 7, "hydrogen_bonds_taken_from_them": 4, "ωB97M-V_charge_on_them_e": 0.1, "B3LYP-D4_bonds_to_the_centre_Å": {"OH": [2.018, 2.028, 2.04, 2.074], "H₂O": [2.307, 2.366]}, "ωB97M-V_chemical_potential_less_that_with_no_outer_waters_kJ_per_mol": -4.7}, {"hydrogen_bonds_given_to_the_outer_waters": 8, "hydrogen_bonds_taken_from_them": 7, "ωB97M-V_charge_on_them_e": -0.05, "B3LYP-D4_bonds_to_the_centre_Å": {"OH": [2.003, 2.031, 2.077, 2.115], "H₂O": [2.304, 2.339]}, "ωB97M-V_chemical_potential_less_that_with_no_outer_waters_kJ_per_mol": -9.5}]}, {"species": "Cl⁻", "spin": "singlet", "ωB97M-V_most_negative_donor's_charge_e": -1.0, "ωB97M-V_levels_eV": {"highest filled": -8.9, "lowest empty": 2.17}, "ωB97M-V_dipole_D": 0.0, "ωB97M-V_SMD_solvation_energy_kJ_per_mol": -269.7, "CCSD_T1_diagnostic": 0.0066, "B3LYP-D4_zero_point_energy_kJ_per_mol": 0.0, "symmetry_number": 1, "its_clusters_with_outer_waters": [{"hydrogen_bonds_given_to_the_outer_waters": 0, "hydrogen_bonds_taken_from_them": 4, "ωB97M-V_charge_on_them_e": -0.25, "ωB97M-V_chemical_potential_less_that_with_no_outer_waters_kJ_per_mol": -32.2}, {"hydrogen_bonds_given_to_the_outer_waters": 0, "hydrogen_bonds_taken_from_them": 4, "ωB97M-V_charge_on_them_e": -0.27, "ωB97M-V_chemical_potential_less_that_with_no_outer_waters_kJ_per_mol": -30.5}, {"hydrogen_bonds_given_to_the_outer_waters": 0, "hydrogen_bonds_taken_from_them": 4, "ωB97M-V_charge_on_them_e": -0.26, "ωB97M-V_chemical_potential_less_that_with_no_outer_waters_kJ_per_mol": -31.9}]}, {"species": "[ZrCl(OH)₃(H₂O)₂]", "spin": "singlet", "coordination_number": 6, "shape": "distorted octahedral", "opposite_each_other": ["Cl and OH", "H₂O and OH", "H₂O and OH"], "bonds_to_the_centre": [{"donor": "Cl", "B3LYP-D4_lengths_Å": [2.56], "ωB97M-V_bond_orders": [0.6]}, {"donor": "OH", "B3LYP-D4_lengths_Å": [1.985, 1.987, 2.004], "ωB97M-V_bond_orders": [0.91, 0.9, 0.82]}, {"donor": "H₂O", "B3LYP-D4_lengths_Å": [2.349, 2.35], "ωB97M-V_bond_orders": [0.28, 0.28]}], "ωB97M-V_charges_e": {"Zr": 1.62, "Cl": -0.6, "H₂O, on average": 0.16, "OH, on average": -0.45}, "most_positive_proton": {"on": "O", "ωB97M-V_charge_e": 0.437, "B3LYP-D4_bond_length_Å": 0.971}, "ωB97M-V_levels_eV": {"highest filled": -10.318, "lowest empty": 0.523}, "ωB97M-V_dipole_D": 14.02, "ωB97M-V_SMD_solvation_energy_kJ_per_mol": -172.1, "CCSD_T1_diagnostic": 0.0159, "B3LYP-D4_zero_point_energy_kJ_per_mol": 221.0, "symmetry_number": 1, "searched": {"relaxations by the learned potential": 264, "constitutions ranked by DFT": 16, "forms that DFT began to relax": 6}, "other_forms": [{"form": "[ZrCl(OH)₃(H₂O)₃]", "spin": "singlet", "shape": "capped octahedral", "donors": {"Cl": 1, "H₂O": 3, "OH": 3}, "free_energy_above_it_with_no_outer_waters_kJ_per_mol": {"ωB97M-V": 27.9, "PBE0-D3(BJ)": 33.8, "r²SCAN-D4": 27.0, "LC-ωPBE-D3(BJ)": 35.6}}, {"form": "[ZrCl(OH)₃(H₂O)]", "spin": "singlet", "shape": "trigonal bipyramidal", "donors": {"Cl": 1, "OH": 3, "H₂O": 1}, "free_energy_above_it_with_no_outer_waters_kJ_per_mol": {"ωB97M-V": 27.2, "PBE0-D3(BJ)": 20.9, "r²SCAN-D4": 26.4, "LC-ωPBE-D3(BJ)": 24.2}}], "B3LYP-D4_harmonic_wavenumbers_cm⁻¹": "51 76 92 109 132 138 144 155 161 174 175 181 195 213 218 252 268 287 314 318 344 361 514 529 561 574 616 1566 1570 3747 3750 3825 3829 3833 3840 3842", "B3LYP-D4_atoms_Å": "Zr 0.000 0.000 0.000; Cl -0.466 -1.739 -1.820; O -1.447 1.182 -1.424; O -1.535 -0.513 1.153; O 0.385 1.852 0.662; O 1.573 0.607 -1.636; O 1.403 -1.036 0.949; H 0.408 2.690 0.180; H -2.448 -0.200 1.204; H -1.645 0.854 -2.316; H 1.515 0.257 -2.540; H 2.361 -1.098 0.835; H -1.332 2.143 -1.504; H 1.801 1.548 -1.721", "its_clusters_with_outer_waters": [{"hydrogen_bonds_given_to_the_outer_waters": 6, "hydrogen_bonds_taken_from_them": 5, "ωB97M-V_charge_on_them_e": 0.14, "B3LYP-D4_bonds_to_the_centre_Å": {"Cl": [2.603], "OH": [1.988, 2.018, 2.025], "H₂O": [2.26, 2.336]}, "ωB97M-V_chemical_potential_less_that_with_no_outer_waters_kJ_per_mol": -3.8}], "the_first_cluster's_B3LYP-D4_atoms_Å": "Zr 0.000 0.000 0.000; Cl -0.575 -1.238 -2.216; O -1.183 1.663 -0.970; O -1.576 -0.706 0.984; O 0.597 1.349 1.388; O 1.666 0.973 -1.316; O 1.329 -1.458 0.423; H 1.348 1.949 1.276; H -1.862 -1.646 1.093; H -1.324 1.770 -1.945; H 1.490 1.082 -2.288; H 2.251 -1.414 0.097; H -1.023 2.585 -0.615; H 1.834 1.913 -1.001; O -2.918 -0.243 -4.152; H -2.336 -0.701 -3.511; H -3.801 -0.274 -3.753; O 3.807 -0.734 -0.790; H 3.157 -0.059 -1.091; H 4.027 -1.241 -1.586; O 1.961 3.527 -0.615; H 1.047 3.796 -0.368; H 2.093 3.867 -1.532; O 1.151 1.672 -3.880; H 0.167 1.777 -3.908; H 1.389 1.136 -4.652; O 0.436 -3.977 0.710; H 0.559 -4.427 -0.139; H 0.805 -3.060 0.574; O -1.351 2.927 2.475; H -2.154 2.386 2.293; H -0.616 2.326 2.192; O -1.533 2.030 -3.633; H -1.950 2.863 -3.902; H -2.138 1.301 -3.927; O -3.399 1.116 1.856; H -3.916 1.388 1.083; H -2.775 0.424 1.514; O 2.330 4.104 -3.295; H 1.790 4.818 -3.666; H 1.909 3.271 -3.612; O -0.700 4.064 0.059; H -1.012 3.852 0.973; H -1.249 4.813 -0.273; O -2.169 -3.368 1.257; H -1.255 -3.674 1.022; H -2.736 -3.688 0.539; O -2.207 6.160 -0.918; H -3.084 5.875 -1.221; H -1.797 6.558 -1.703"}], "run_times": ["a search by a learned potential (OrbMol-v2, with a cheap continuum), with single points by B3LYP-D4 in C-PCM water in PySCF, 3 runs (3 to 21 atoms): 18 to 189 s each on 8 vCPUs (AMD EPYC, Intel Xeon).", "relaxation of the likeliest forms by B3LYP-D4 in C-PCM water, in PySCF, 2 runs (17 to 18 atoms): 296 to 357 s each on 8 vCPUs (Intel Xeon).", "a search by a learned potential (OrbMol-v2, with a cheap continuum), with single points and forces by B3LYP-D4 in C-PCM water in PySCF, 2 runs (20 to 21 atoms): 198 to 215 s each on 8 vCPUs (AMD EPYC, Intel Xeon).", "relaxation of the likeliest forms by B3LYP-D4 in C-PCM water, in PySCF (3 atoms): 17 s on 4 vCPUs (AMD EPYC).", "vibrations by B3LYP-D4 in C-PCM water, in PySCF, 3 runs (3 to 12 atoms): 5 to 305 s each on 4 vCPUs (AMD EPYC).", "def2-TZVPD single points in PySCF, in four functionals in SMD water, and in ωB97M-V also in C-PCM and a vacuum, 10 runs (1 to 18 atoms): 9 to 359 s each on 4 vCPUs (AMD EPYC, Intel Xeon).", "vibrations by B3LYP-D4 in C-PCM water, in PySCF, 4 runs (14 to 18 atoms): 177 to 279 s each on 16 vCPUs (AMD EPYC).", "a search for forms with more bound waters by a learned potential (OrbMol-v2, with a cheap continuum), with single points by B3LYP-D4 in C-PCM water in PySCF, 2 runs (20 to 21 atoms): 74 to 81 s each on 8 vCPUs (AMD EPYC, Intel Xeon).", "a search of outer waters by a learned potential (OrbMol-v2, with a cheap continuum), 7 runs (37 to 51 atoms): 419 to 985 s each on 32 vCPUs (AMD EPYC).", "relaxation with outer waters by B3LYP-D4 in C-PCM water, in PySCF, 11 runs (37 to 51 atoms): 310 to 936 s each on 16 vCPUs (AMD EPYC, Intel Xeon).", "a search of outer waters by a learned potential (OrbMol-v2, with a cheap continuum), with a closed-shell stand-in for the centre, 4 runs (50 to 51 atoms): 748 to 1,561 s each on 32 vCPUs (AMD EPYC, Intel Xeon).", "vibrations with outer waters by B3LYP-D4 in C-PCM water, in PySCF, 11 runs (37 to 51 atoms): 642 to 1,662 s each on 32 vCPUs (AMD EPYC, Intel Xeon).", "def2-TZVPD single points in PySCF, in three functionals in SMD water, 4 runs (50 to 51 atoms): 867 to 1,439 s each on 16 vCPUs (AMD EPYC, Intel Xeon).", "single point by B3LYP-D4 in C-PCM water, in PySCF (1 atoms): 11 s on 4 vCPUs (AMD EPYC).", "def2-TZVPD single points in PySCF, in three functionals in SMD water, 3 runs (37 atoms): 535 to 639 s each on 8 vCPUs (AMD EPYC, Intel Xeon)."]}